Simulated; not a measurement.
{"formula": "C10H7BrClNO", "space_group": "P-1", "property": "Bader charges", "method": {"name": "r²SCAN+rVV10, with Bader's analysis of the density", "program": "our DFT code", "known_error": "In our tests on over 100 crystals, our DFT code's and VASP's mean charges of an element differed by 0.01 e in the median, and by about 0.3 e at most, in perchlorates, where our DFT code's match a calculation with all the electrons."}, "notes": ["Sites are numbered by element in the order of the structure's list, and are given only where an element's atoms differ by 0.05 e or more.", "A Bader charge is not an oxidation state: in a salt it's usually smaller, and in an alloy it also counts how the atoms share the space.", "Our own script averages the atoms' charges, and gives any maximum of the density on a bond between two like atoms of a non-metal or metalloid to those atoms.", "The remaining notes are on the crystal's structure and ground state.", "In a crystal of molecules, the gap in r²SCAN+rVV10 was typically 35 to 45% narrower than by G₀W₀ in our tests."], "structure": {"cell": {"a": 5.487, "b": 7.25, "c": 12.217, "alpha": 89.72, "beta": 98.19, "gamma": 99.35}, "sites": [["C", "2i", 0.016, 0.2398, 0.0294], ["C", "2i", 0.0591, 0.142, 0.2194], ["C", "2i", 0.0855, 0.8555, 0.8833], ["C", "2i", 0.1335, 0.7587, 0.078], ["C", "2i", 0.1559, 0.6082, 0.355], ["C", "2i", 0.2093, 0.693, 0.2516], ["C", "2i", 0.2628, 0.332, 0.0462], ["C", "2i", 0.3052, 0.2334, 0.2338], ["C", "2i", 0.408, 0.3301, 0.1485], ["C", "2i", 0.4182, 0.7892, 0.2169], ["H", "2i", 0.0155, 0.932, 0.7123], ["H", "2i", 0.0367, 0.4724, 0.3446], ["H", "2i", 0.2759, 0.9298, 0.8977], ["H", "2i", 0.3262, 0.6008, 0.411], ["H", "2i", 0.3414, 0.4018, 0.978], ["H", "2i", 0.3997, 0.1719, 0.7352], ["H", "2i", 0.4, 0.5997, 0.8378], ["O", "2i", 0.0239, 0.6733, 0.1623], ["N", "2i", 0.3682, 0.8293, 0.1071], ["Br", "2i", 0.0365, 0.2426, 0.5597], ["Cl", "2i", 0.4939, 0.2236, 0.3598]], "relaxed_in": "r²SCAN+rVV10", "starting_structure": "a measured one from the Crystallography Open Database"}, "values": {"mean_charges_e": {"C": 0.21, "H": 0.1, "O": -1.14, "N": -1.24, "Br": -0.19, "Cl": -0.26}, "charges_of_unlike_sites_e": {"C1": 0.02, "C2": 0.0, "C3": -0.03, "C4": 1.15, "C5": 0.01, "C6": 0.43, "C7": 0.0, "C8": 0.03, "C9": 0.02, "C10": 0.49, "H1": 0.09, "H2": 0.11, "H3": 0.13, "H4": 0.11, "H5": 0.08, "H6": 0.11, "H7": 0.08}, "mean_basin_volumes_Å3": {"C": 9.5, "H": 6.0, "O": 14.1, "N": 15.6, "Br": 37.0, "Cl": 31.2}}, "ground_state": {"method": "r²SCAN+rVV10", "program": "our DFT code", "energy_above_hull_meV_per_atom": 314, "magnetic_order": "none"}, "notes_on_the_results": {"notes": ["The remaining notes are on the crystal's structure and ground state.", "Its volume ends 8% smaller than in the measured structure from which it began. The calculation leaves out thermal and zero-point expansion."]}, "run_times": {"this_property": ["Our DFT code, r²SCAN+rVV10 single point with Bader charges (42 atoms, 100 k-points): 36 s on 16 vCPUs (AMD EPYC)."]}}